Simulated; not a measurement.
{"series": "A molecule breaks one of a surface atom's bonds (the etchant: X₂; the proton's relay: none; the surface: Ge(111), with one H on each top Ge atom; the site: 1; the bond: to *Ge (a back bond); the atom's end groups: X₃; the atom's bonds to the solid: 1; the added atom: Ge)", "what_changes": "the halogen X", "about": "These values are gathered from the members' own records, and the series may have further members that aren't given here. A pair of members is compared in the methods that have both. The methods disagree on it if two put it in opposite orders, each by more than any stated margin, and it's otherwise too close to tell if one is within that margin. Signs are counted likewise. A percentage is null where the mean size is within the margin. Agreement between methods doesn't show that they're right.", "quantities": [{"quantity": "the reaction energy, in eV", "methods_and_checks": ["Plane-wave PAW DFT on slabs in VASP 6.6.1, with no zero-point terms. A learned potential proposed the structures, r²SCAN+rVV10 converged them, and any other method is a single point on those. Where 17 saddles from the same search were set against experiments, mostly for small molecules on silicon and metals, r²SCAN+rVV10's energy from the gas was off by 0.38 eV on average (70% of their mean size), and too low in 16. Against seven measured activation energies of eliminations from silanes, halodisilanes and germanes in the gas, r²SCAN+rVV10 with zero-point terms was off by 0.18 eV on average (8%), and missed our mark on the changes between like reactions (0.28 eV off, or about 100% of their mean size). On those molecules ωB97M-V (7%) and CCSD(T) (5%) met our marks. The highest step of one atom's removal didn't predict the measured activation energies of eight whole etches of Si and SiO₂, and missed our mark. Three of those, all by halogens or their atoms, had a stage for which no path to a stable product was found, and the other five were off by 0.8 eV on average (about 80%). These checks, and any counts of repeated searches, are from calculations in our DFT code, another code. The quickest 26 of 28 steps that were searched afresh in both codes had the same sort of outcome, though in one a search found only a part of the path. Their r²SCAN+rVV10 barriers and other energies differed by a mean 0.018 eV (under 2%), and by at most 0.05 eV but for two reaction energies (0.13 and 0.28 eV), whose searches probably found different products. The other 2 weren't compared. RPBE has no dispersion term, so can put a state that dispersion binds, as it does a large adsorbed molecule, far too high. The methods' agreement is therefore also counted without it."], "members": [{"member": "F", "note": "Its own record lists a doubt. A search for the etchant's first reaction there has a record of its own.", "r²SCAN+rVV10": -5.53, "HSE06-D3(BJ)": -5.37, "rev-vdW-DF2": -5.19, "RPBE": -5.38}, {"member": "Br", "note": "Its own record lists a doubt. A search for the etchant's first reaction there has a record of its own.", "r²SCAN+rVV10": -1.69, "HSE06-D3(BJ)": -1.41, "rev-vdW-DF2": -1.44, "RPBE": -1.96}], "agreement": {"margin": 0.03, "all methods but RPBE": {"on_each_member's_sign": {"agree": 2, "disagree": 0}, "on_each_pair's_order": {"agree": 1, "disagree": 0}}, "all methods": {"on_each_member's_sign": {"agree": 2, "disagree": 0}, "on_each_pair's_order": {"agree": 1, "disagree": 0}}, "HSE06-D3(BJ) against r²SCAN+rVV10": {"on_each_member's_sign": {"agree": 2, "disagree": 0}, "on_each_pair's_order": {"agree": 1, "disagree": 0}, "mean_difference": 0.22, "mean_absolute_difference_as_percent_of_the_mean_size": 6.1, "mean_absolute_difference_in_changes_between_members_as_percent_of_their_mean_size": 3.1}, "rev-vdW-DF2 against r²SCAN+rVV10": {"on_each_member's_sign": {"agree": 2, "disagree": 0}, "on_each_pair's_order": {"agree": 1, "disagree": 0}, "mean_difference": 0.295, "mean_absolute_difference_as_percent_of_the_mean_size": 8.2, "mean_absolute_difference_in_changes_between_members_as_percent_of_their_mean_size": 2.3}, "RPBE against r²SCAN+rVV10": {"on_each_member's_sign": {"agree": 2, "disagree": 0}, "on_each_pair's_order": {"agree": 1, "disagree": 0}, "mean_difference": -0.06, "mean_absolute_difference_as_percent_of_the_mean_size": 5.8, "mean_absolute_difference_in_changes_between_members_as_percent_of_their_mean_size": 10.9}}}]}